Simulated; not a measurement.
{"material": "amorphous SiO₂/largely crystalline HfO₂ with an oxide layer of 75% B and 25% Sn", "family": "dipole layers between amorphous silica and largely crystalline hafnia", "design": {"dopant": "Sn", "codopant": "B", "share": 75}, "added_cations_1e14_per_cm2": {"B": 5.44, "Sn": 1.81}, "method": "Learned potentials made this structure. NEP89 quenched the two films, and PET-MAD relaxed them, and then, with every mass set to 25 u, melted the middle of the stack at 5000 K, held it at 3200 K for 4.5 ps, cooled it to 1400 K in 9 ps and then to 100 K, and relaxed it. r²SCAN at 500 eV (PAW, Γ point, dipole correction) then relaxed it for up to 12 steps, towards 0.12 eV/Å. Atoms tagged 0 stayed where the potentials put them, and those tagged 2 moved as one body. The undoped stacks' and crystalline oxides' values were calculated beforehand in the DFT code, with the same PAW files. A threshold shift is the vacuum step of a blank, which is the same stack with a layer of HfO₂, less this stack's.", "check_against_measurements": "This method missed its check: for six elements, differences between mean shifts were 0.32 V off, where 0.25 was allowed and predicting no change gives 0.44. That supports a large change's direction, and not its size. The other quantities are unchecked. No measured shift was compared for B. No measured shift was compared for Sn.", "limits": "There is no silicon channel, gate metal or fixed charge, and the layer was put at the interface by hand. The potentials have no explicit long-range electrostatics. PET-MAD's energies favour large dipoles more than r²SCAN's do, so it probably exaggerates differences between layers. The slab's free faces can set its gap. The melt's height is fixed by an assumed volume for each oxide, which the added thickness mostly repeats.", "note": "This is one small glass. Its step scatters from glass to glass by 0.6 to 1.2 V, depending on the layer, so only the mean of many is a prediction. A state's shares are as the DFT code divides it among the atoms, and another division would give other shares.", "zero_of_the_shifts": "The blank only adds HfO₂ to HfO₂, which should shift nothing, yet its vacuum step lies 0.26 ± 0.05 V from that of the stack with no layer, for an unknown cause. So the zero of these shifts is unsure by about that much, and those from the blank were mostly more negative than the measured ones. This layer's mean shift is negative from the blank and positive from the stack with no layer, so the calculation doesn't show which way it moves a threshold.", "threshold_shift_of_all_cells_V": {"mean": -0.013, "standard_error": 0.08, "cells": 111, "mean_from_the_stack_with_no_layer": 0.24}, "r2SCAN": {"vacuum_step_hafnia_less_silica_eV": -0.466, "slab_gap_eV": 2.846, "highest_filled_state_shares": {"O": 0.94, "Si": 0.0, "Hf": 0.03, "B": 0.02, "Sn": 0.0}, "lowest_empty_state_shares": {"O": 0.58, "Si": 0.03, "Hf": 0.02, "B": 0.02, "Sn": 0.36}, "threshold_shift_V": -0.308, "largest_force_left_eV_per_angstrom": 0.18, "dopants": {"B": {"effective_coordination_number": 3.06, "oxygen_bond_angstrom": 1.382, "share_of_its_oxygens_on_Si": 0.25, "share_of_its_oxygens_on_Hf": 0.5}, "Sn": {"effective_coordination_number": 4.47, "oxygen_bond_angstrom": 1.988, "share_of_its_oxygens_on_Si": 0.33, "share_of_its_oxygens_on_Hf": 0.22}}, "Si_O_Si_bridges": 45, "oxygens_on_one_Si": 6, "O_O_bonds": 0}, "structure_from_the_learned_potentials": {"cell_angstrom": [10.5, 10.5, 29.0], "elements": "O O O O O O Si O O O O Si O Si O O O O O O Si Si O O O Si O O Si Si O O Si O O O Si Si O O O Si O Si O Si O O O O O Si Si Si O O Si Si O Si O Si O Si O O O Si O O O Si O O O Hf O O O Hf Hf Hf O O O Hf Hf O O O O O O O O O O O Hf O O Hf O Hf O Hf O O Hf Hf O O Hf O O Hf Hf Hf O O O O O Hf Hf Hf O O O O O O Hf O O O Hf Hf O O Hf Hf O O O B Sn O O B B O O B O B O B Sn O O O O O O", "tags": "100011010110110101000100011010111101001101001011100110001101101100100010121122221211212212122221111112212112212121122112222121111212211211122212111111111111111111111", "positions_angstrom": [[10.491, 5.726, 12.567], [0.661, 9.747, 8.282], [6.392, 0.08, 6.017], [7.056, 6.276, 7.906], [8.882, 1.429, 12.255], [6.643, 4.516, 9.917], [3.548, 4.322, 8.528], [0.453, 0.757, 13.15], [1.014, 5.761, 5.659], [2.207, 8.838, 10.457], [6.567, 9.325, 12.943], [2.032, 4.522, 5.958], [3.682, 6.921, 11.678], [6.752, 9.394, 10.026], [0.21, 8.219, 6.164], [8.785, 2.218, 9.62], [8.786, 9.761, 7.006], [3.552, 5.368, 9.731], [6.623, 9.384, 8.431], [3.448, 2.837, 9.176], [7.683, 5.137, 8.837], [5.176, 9.904, 12.33], [4.848, 4.446, 7.559], [6.923, 8.059, 6.081], [3.56, 4.6, 5.306], [10.307, 6.174, 9.616], [4.871, 4.292, 11.719], [0.083, 6.417, 8.07], [1.648, 10.078, 9.563], [8.781, 2.547, 8.031], [7.228, 8.033, 10.795], [2.484, 4.738, 12.292], [2.742, 8.244, 11.867], [8.183, 10.078, 16.438], [0.452, 0.403, 5.903], [0.592, 3.04, 11.898], [10.4, 6.648, 6.46], [6.131, 1.59, 6.584], [0.813, 5.018, 10.207], [9.163, 8.191, 12.693], [1.228, 3.154, 5.509], [0.872, 4.606, 11.771], [7.602, 1.926, 7.143], [0.953, 1.858, 6.47], [10.497, 7.464, 10.569], [5.069, 4.354, 5.952], [8.786, 5.751, 9.849], [5.348, 9.865, 10.709], [6.642, 2.241, 11.099], [2.431, 1.623, 7.079], [10.278, 2.245, 7.524], [1.163, 1.506, 11.911], [8.068, 1.478, 10.877], [3.51, 1.493, 8.271], [5.62, 2.829, 5.632], [5.017, 1.381, 7.737], [7.527, 8.085, 12.422], [6.414, 3.826, 11.384], [8.871, 6.285, 5.974], [3.731, 5.366, 11.321], [0.923, 0.695, 10.522], [7.275, 6.494, 6.315], [7.068, 6.803, 13.192], [10.463, 7.36, 12.195], [2.263, 4.556, 7.57], [8.531, 4.134, 7.899], [7.888, 10.468, 10.391], [10.399, 9.663, 6.836], [6.222, 5.468, 5.56], [3.064, 0.186, 9.08], [1.395, 7.922, 12.737], [7.186, 9.444, 6.896], [5.411, 1.78, 18.008], [3.973, 10.277, 23.682], [3.747, 9.207, 12.68], [9.157, 8.04, 19.614], [9.209, 2.63, 21.68], [7.469, 7.837, 23.636], [7.475, 10.279, 23.685], [5.72, 3.878, 23.264], [5.703, 2.948, 19.65], [7.472, 1.219, 22.159], [7.372, 2.386, 17.036], [7.661, 9.308, 19.397], [3.97, 2.584, 23.632], [0.631, 0.251, 18.093], [3.975, 6.464, 22.159], [9.222, 0.1, 21.871], [3.852, 4.038, 19.528], [3.97, 5.027, 23.69], [2.325, 9.448, 17.921], [2.215, 2.624, 21.679], [0.475, 5.024, 23.694], [9.217, 7.878, 21.679], [5.724, 0.101, 21.867], [7.415, 4.069, 19.726], [1.498, 3.96, 17.644], [5.747, 6.738, 18.038], [2.127, 2.79, 19.583], [7.463, 6.751, 19.984], [9.26, 4.235, 18.064], [5.725, 9.129, 23.257], [5.718, 2.627, 21.676], [4.104, 5.578, 18.272], [7.47, 5.029, 23.694], [9.144, 2.791, 19.537], [7.244, 4.12, 12.737], [0.465, 2.582, 23.635], [9.219, 3.879, 23.269], [5.805, 8.23, 19.468], [5.724, 5.348, 21.875], [2.226, 1.514, 18.034], [7.472, 6.467, 22.164], [3.997, 6.731, 19.985], [3.985, 9.221, 19.767], [2.226, 9.126, 23.257], [0.476, 6.461, 22.162], [7.343, 0.504, 17.961], [5.79, 4.131, 17.775], [2.231, 7.873, 21.672], [7.465, 2.586, 23.637], [3.979, 7.835, 23.63], [9.223, 5.352, 21.882], [2.255, 8.1, 19.479], [3.972, 1.215, 22.157], [0.344, 5.454, 18.527], [2.214, 6.514, 18.127], [5.681, 9.692, 17.989], [9.265, 6.76, 18.054], [0.48, 7.832, 23.629], [7.324, 1.542, 19.971], [2.224, 5.346, 21.872], [9.223, 9.13, 23.262], [0.32, 9.184, 19.375], [0.567, 1.462, 20.039], [0.473, 10.273, 23.688], [7.551, 5.41, 18.087], [3.922, 0.214, 18.236], [3.932, 1.479, 20.03], [2.22, 0.098, 21.868], [0.471, 1.214, 22.162], [2.221, 3.878, 23.265], [0.48, 6.75, 20.085], [5.725, 7.876, 21.672], [2.775, 1.546, 12.164], [9.248, 10.496, 15.701], [3.364, 4.329, 14.391], [3.641, 2.291, 14.261], [5.327, 2.79, 15.767], [9.58, 0.847, 13.307], [4.423, 1.801, 15.509], [1.564, 4.09, 15.194], [8.947, 0.431, 14.403], [3.764, 1.53, 13.078], [9.296, 1.17, 18.345], [6.05, 2.784, 17.039], [4.794, 5.543, 14.126], [2.088, 4.201, 16.469], [6.754, 5.253, 14.295], [0.008, 0.009, 16.218], [4.042, 0.721, 16.106], [0.461, 4.015, 19.931], [4.941, 0.891, 12.952], [3.406, 4.647, 16.459], [7.518, 5.401, 16.024]]}, "structure_after_r2SCAN": {"cell_angstrom": [10.5, 10.5, 29.0], "elements": "O O O O O O Si O O O O Si O Si O O O O O O Si Si O O O Si O O Si Si O O Si O O O Si Si O O O Si O Si O Si O O O O O Si Si Si O O Si Si O Si O Si O Si O O O Si O O O Si O O O Hf O O O Hf Hf Hf O O O Hf Hf O O O O O O O O O O O Hf O O Hf O Hf O Hf O O Hf Hf O O Hf O O Hf Hf Hf O O O O O Hf Hf Hf O O O O O O Hf O O O Hf Hf O O Hf Hf O O O B Sn O O B B O O B O B O B Sn O O O O O O", "tags": "100011010110110101000100011010111101001101001011100110001101101100100010121122221211212212122221111112212112212121122112222121111212211211122212111111111111111111111", "positions_angstrom": [[10.438, 5.701, 12.542], [0.661, 9.747, 8.282], [6.392, 0.08, 6.017], [7.056, 6.276, 7.906], [8.844, 1.578, 12.175], [6.628, 4.519, 9.896], [3.548, 4.322, 8.528], [0.299, 0.723, 13.109], [1.014, 5.761, 5.659], [2.175, 8.874, 10.481], [6.542, 9.324, 12.917], [2.032, 4.522, 5.958], [3.646, 6.934, 11.625], [6.732, 9.424, 10.021], [0.21, 8.219, 6.164], [8.76, 2.247, 9.607], [8.786, 9.761, 7.006], [3.508, 5.39, 9.706], [6.623, 9.384, 8.431], [3.448, 2.837, 9.176], [7.683, 5.137, 8.837], [5.14, 9.913, 12.329], [4.848, 4.446, 7.559], [6.923, 8.059, 6.081], [3.56, 4.6, 5.306], [10.295, 6.161, 9.612], [4.786, 4.243, 11.621], [0.083, 6.417, 8.07], [1.63, 10.094, 9.562], [8.781, 2.547, 8.031], [7.246, 8.066, 10.739], [2.423, 4.772, 12.25], [2.715, 8.241, 11.871], [7.577, 10.549, 16.287], [0.452, 0.403, 5.903], [0.59, 3.015, 11.899], [10.4, 6.648, 6.46], [6.131, 1.59, 6.584], [0.762, 4.974, 10.183], [9.12, 8.146, 12.69], [1.228, 3.154, 5.509], [0.835, 4.582, 11.753], [7.602, 1.926, 7.143], [0.953, 1.858, 6.47], [10.496, 7.448, 10.565], [5.069, 4.354, 5.952], [8.769, 5.76, 9.851], [5.326, 9.874, 10.706], [6.553, 2.233, 11.023], [2.431, 1.623, 7.079], [10.278, 2.245, 7.524], [1.046, 1.45, 11.863], [7.999, 1.52, 10.831], [3.51, 1.493, 8.271], [5.62, 2.829, 5.632], [5.017, 1.381, 7.737], [7.494, 8.087, 12.365], [6.33, 3.81, 11.341], [8.871, 6.285, 5.974], [3.68, 5.37, 11.306], [0.787, 0.679, 10.453], [7.275, 6.494, 6.315], [6.948, 6.755, 12.973], [10.433, 7.335, 12.19], [2.263, 4.556, 7.57], [8.531, 4.134, 7.899], [7.866, 10.497, 10.387], [10.399, 9.663, 6.836], [6.222, 5.468, 5.56], [3.064, 0.186, 9.08], [1.364, 7.9, 12.734], [7.186, 9.444, 6.896], [4.768, 2.3, 17.941], [3.336, 10.846, 23.574], [3.738, 9.172, 12.697], [8.542, 8.568, 19.509], [8.573, 3.199, 21.573], [6.832, 8.406, 23.529], [6.838, 10.849, 23.577], [5.084, 4.447, 23.157], [5.081, 3.494, 19.549], [6.835, 1.788, 22.052], [6.57, 2.814, 16.646], [7.083, 9.852, 19.239], [3.334, 3.153, 23.524], [0.02, 0.784, 18.056], [3.339, 7.033, 22.051], [8.586, 0.669, 21.763], [3.228, 4.584, 19.366], [3.333, 5.596, 23.582], [1.695, 9.984, 17.885], [1.579, 3.193, 21.572], [-0.161, 5.593, 23.587], [8.58, 8.447, 21.571], [5.088, 0.67, 21.76], [6.771, 4.624, 19.576], [0.925, 4.556, 17.434], [5.148, 7.252, 17.93], [1.535, 3.337, 19.47], [6.84, 7.316, 19.891], [8.65, 4.733, 17.955], [5.088, 9.698, 23.149], [5.081, 3.196, 21.569], [3.47, 6.149, 18.14], [6.834, 5.598, 23.586], [8.55, 3.323, 19.428], [7.124, 4.077, 12.73], [-0.171, 3.151, 23.527], [8.582, 4.448, 23.161], [5.211, 8.752, 19.37], [5.087, 5.917, 21.767], [1.628, 2.053, 17.927], [6.835, 7.036, 22.057], [3.385, 7.28, 19.869], [3.385, 9.752, 19.693], [1.589, 9.695, 23.15], [-0.161, 7.03, 22.054], [6.732, 1.028, 17.773], [5.156, 4.628, 17.583], [1.595, 8.442, 21.565], [6.828, 3.155, 23.53], [3.342, 8.404, 23.522], [8.587, 5.921, 21.775], [1.627, 8.632, 19.407], [3.335, 1.784, 22.049], [-0.258, 5.99, 18.385], [1.588, 7.08, 18.053], [5.084, 10.215, 17.916], [8.638, 7.277, 17.944], [-0.156, 8.401, 23.521], [6.71, 2.1, 19.819], [1.587, 5.915, 21.764], [8.586, 9.7, 23.155], [-0.307, 9.743, 19.334], [-0.089, 2.03, 19.912], [-0.163, 10.842, 23.58], [6.951, 5.936, 17.959], [3.31, 0.704, 18.194], [3.295, 2.037, 19.942], [1.584, 0.667, 21.761], [-0.166, 1.783, 22.054], [1.585, 4.447, 23.157], [-0.157, 7.286, 19.964], [5.088, 8.446, 21.565], [2.671, 1.329, 11.985], [8.741, 10.776, 15.621], [3.207, 4.433, 14.464], [3.276, 2.282, 14.036], [4.327, 3.201, 15.767], [9.432, 0.918, 13.238], [3.742, 1.976, 15.383], [1.356, 4.085, 15.073], [8.653, 0.551, 14.26], [3.603, 1.471, 12.946], [8.663, 1.76, 18.15], [5.302, 3.279, 16.937], [4.635, 5.551, 13.928], [1.595, 4.706, 16.284], [6.583, 5.313, 14.182], [-0.558, 0.275, 16.242], [3.497, 0.906, 16.043], [-0.116, 4.566, 19.783], [4.832, 0.904, 12.924], [2.764, 5.486, 16.24], [7.091, 5.849, 15.924]]}, "run_times": ["melt and quench of 2 cells with the learned potential PET-MAD, 64 runs (165 atoms): 3,891 to 7,274 s each on 4 vCPUs (AMD EPYC).", "r²SCAN relaxation, 127 runs (165 atoms): 132 to 909 s each on 16 vCPUs (AMD EPYC, Intel Xeon).", "HSE06 single point, 4 runs (165 atoms): 714 to 772 s each on 16 vCPUs (Intel Xeon)."]}